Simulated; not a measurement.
{"formula": "La3NbO4Se2F2", "space_group": "Pnma", "property": "large polarons", "method": {"name": "r²SCAN, by Fröhlich's model and Feynman's solution of it, from the band masses, the Born charges and the vibrations at Γ", "program": "dft", "known_error": "In our tests on six simple semiconductors and halides, the electrons' coupling lay within 20% of the value that follows from measurements in five (listed by Devreese, arXiv:cond-mat/0004497) and was half of it in CuCl (whose measured phonon we took from memory), and holes, edges of d or f bands and compounds of Pb, Bi or Po weren't tested."}, "notes": ["The remaining notes are on the crystal's structure and ground state.", "The gap in r²SCAN is typically 20 to 30% too narrow, by our tests."], "caution": "Some of these results are doubtful; see the notes after them.", "values": {"electron_frohlich_coupling": null, "electron_polaron_binding_meV": null, "electron_polaron_mass_m_e": null, "hole_frohlich_coupling": null, "hole_polaron_binding_meV": null, "hole_polaron_mass_m_e": null, "mean_longitudinal_polar_phonon_meV": null}, "structure": {"cell": {"a": 11.357, "b": 4.006, "c": 18.173}, "sites": [["La", "4c", 0.004, 0.25, 0.1067], ["La", "4c", 0.0656, 0.25, 0.6987], ["La", "4c", 0.2938, 0.25, 0.9679], ["Nb", "4c", 0.1938, 0.25, 0.3046], ["O", "4c", 0.0547, 0.25, 0.2458], ["O", "4c", 0.282, 0.25, 0.3999], ["O", "4c", 0.3153, 0.25, 0.2398], ["O", "4c", 0.3277, 0.25, 0.8203], ["Se", "4c", 0.007, 0.25, 0.42], ["Se", "4c", 0.2851, 0.25, 0.5915], ["F", "4c", 0.0618, 0.25, 0.8314], ["F", "4c", 0.0692, 0.25, 0.9732]], "relaxed_in": "r²SCAN", "starting_structure": "a calculated one from the Materials Project"}, "ground_state": {"method": "r²SCAN", "program": "dft", "energy_above_hull_meV_per_atom": 0, "magnetic_order": "none"}, "notes_on_the_results": {"notes": ["A vibration at Γ is imaginary, at 37i cm⁻¹, so the crystal would distort. That vibration's kinetic energy is 77% Nb and 11% La. The model can't be solved with that vibration. ε∞, which doesn't depend on the vibrations, is 5.36."]}, "run_times": {"this_property": ["r²SCAN DFPT Γ-point phonons, permittivity and Born charges with their ground state (48 atoms, 20 k-points, further k-points of its own for the field's response): 6.8 min on 16 vCPUs (AMD EPYC).", "r²SCAN DFPT Γ-point phonons with their ground state (48 atoms, 72 k-points): 26 min on 16 vCPUs (AMD EPYC).", "r²SCAN single point with band energies (48 atoms, 12 k-points, bands at 56 k-points): 53 s on 16 vCPUs (AMD EPYC).", "Together these used 8.9 vCPU-hours."]}}